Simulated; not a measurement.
{"material": "amorphous Si₅₈P₂₄Al₁₈ oxide", "family": "silicate glasses and oxynitrides", "design": {"base": "Si", "second": "Al", "second_percent": 18, "third": "P", "third_percent": 24, "fourth": null, "fourth_percent": 0, "nitrogen": 0}, "nominal_atomic_percent": {"Al": 5.94, "O": 67.0, "P": 7.92, "Si": 19.14}, "method": "The learned potential PET-MAD-S 1.6 cooled 6 melts of about 100 atoms (starting temperature 4000 to 4500 K) at 88 to 99 K/ps, with its pressure corrected to DFT's, to 45% of their starting temperature, and then to 300 K in a few ps. r²SCAN+rVV10 then relaxed each glass's atoms and volume at 0 K. Springs kept the hot anions from pairing. So fast a quench leaves more disorder than a real glass has, and the composition may really crystallise or unmix. VASP then calculated the cells in r²SCAN+rVV10 at one k-point, without spin. A cell counts as relaxed if no force is over 0.15 eV/Å. A learned potential proposes how the ions follow a strain or a field, and directions in which it slides are pinned. That can leave one cell's modulus a fifth too high. The moduli are Voigt's averages, an upper bound. Neighbours are counted within 1.32 times the cation's usual distance to its three nearest anions, and their means are over the cations. The mean bond length averages each kind of bond's median. The formation energy is from the elements' crystals and molecules, whose runs had their own cutoff and k-meshes, with no correction. The electrons' responses are plain r²SCAN's. The spectrum is of independent electrons on a finer mesh, with the empty bands raised by HSE06's shift. Tauc's line is fitted where α is 30,000 to 200,000 per cm, and no gap is given where it ends well below the cells' lowest transitions. The index is at 633 nm, from ε∞ in a finite field, with that spectrum's dispersion.", "check_against_measurements": {"summary": "Against measurements on dense films and bulk glasses of oxides and oxynitrides, this method's mean error, and its root-mean-square error in a change, were: density 1% low and 5% (45 cases); Young's modulus 18% low and 21% (29 cases); index 1% high and 3% (34 cases); dielectric constant κ 3% low and 37% (76 cases); Tauc gap 13% low and 23% (31 cases, and 1 with no value). Over amorphous materials of all sorts, they were 1% high and 2% for 50 bond lengths, and 1% high and 13% for 53 coordination numbers. No formation energy or thermal conductivity was compared.", "properties": {"density": {"bar": "met", "least_change_taken_as_resolved": "12%"}, "Young's modulus": {"bar": "missed, with an error in a change of 21% (23% among films), against a bar of 11% and 64% for predicting no change", "least_change_taken_as_resolved": "26%"}, "refractive index": {"bar": "missed, with an error in a change of 4.1% among films, against a bar of 3.5% and 19% for predicting no change", "least_change_taken_as_resolved": "7%"}, "dielectric constant κ": {"bar": "missed, with an error in a change of 37% (45% among films), against a bar of 15% and 90% for predicting no change", "least_change_taken_as_resolved": "45%"}, "Tauc gap": {"bar": "missed, with an error in a change of 23%, against a bar of 9% and 39% for predicting no change", "least_change_taken_as_resolved": "26%"}, "mean bond length": {"bar": "missed, with an error in a change of 2.7% among films, against a bar of 2% and 22% for predicting no change", "least_change_taken_as_resolved": "4%"}, "mean coordination number": {"bar": "missed, with an error in a change of 13% (15% among films), against a bar of 10% and 69% for predicting no change", "least_change_taken_as_resolved": "17%"}}}, "density_g_per_cm3": {"mean": 2.326, "standard_error": 0.033, "cells": 5}, "youngs_modulus_gpa": {"mean": 62.409, "standard_error": 2.316, "cells": 5}, "refractive_index": {"mean": 1.486, "standard_error": 0.012, "cells": 3}, "static_dielectric_constant": {"mean": 4.197, "standard_error": 0.086, "cells": 3}, "tauc_gap_ev": {"mean": 7.46, "standard_error": 0.096, "cells": 3}, "mean_coordination": {"mean": 4.03, "standard_error": 0.016, "cells": 5}, "mean_bond_length_angstrom": {"mean": 1.622, "standard_error": 0.002, "cells": 5}, "formation_energy_ev_per_atom": {"mean": -2.828, "standard_error": 0.004, "cells": 5}, "reuss_lower_bound_on_youngs_modulus_gpa": 55.376, "neighbours": {"Al": {"O": {"number": 4.067, "median_distance_angstrom": 1.746}}, "O": {"Al": {"number": 0.362, "median_distance_angstrom": 1.746}, "P": {"number": 0.475, "median_distance_angstrom": 1.533}, "Si": {"number": 1.148, "median_distance_angstrom": 1.619}}, "P": {"O": {"number": 4.0, "median_distance_angstrom": 1.533}}, "Si": {"O": {"number": 4.031, "median_distance_angstrom": 1.619}}}, "spectrum": {"note": "Near and below the gap it includes the defect states that so fast a quench leaves.", "photon_energy_ev": [6.5, 7.0, 7.5, 8.0, 8.5, 9.0, 9.5, 10.0, 10.5], "epsilon_2": [0.001, 0.01, 0.035, 0.078, 0.163, 0.318, 0.528, 0.854, 1.277]}, "notes_on_the_results": {"remarks": ["Cell 1 gave no relaxation. The relaxation stalled.", "HSE06's highest filled and lowest empty levels at Γ, which may be a defect's, lie 6.16, 6.32, 6.77 eV apart in the cells. It puts the six levels on each side of the gap 1.16 eV further apart, on average, than r²SCAN does.", "Tauc's line is fitted to the cells' mean r²SCAN spectrum of independent electrons, raised by that much, where α is 30,000 to 200,000 cm⁻¹. α first reaches 10,000 cm⁻¹ at 7.60 eV and 100,000 cm⁻¹ at 9.20 eV.", "The cells' own indices are 1.496, 1.501, 1.461, and those cells' mean density is 2.335 g/cm³."]}, "run_times": ["melt and quench on the learned potential PET-MAD-S 1.6 (with VASP's single points, to correct its pressure), 5 runs (100 atoms): 3,708 to 9,952 s each on 4 vCPUs (AMD EPYC, Intel Xeon).", "r²SCAN+rVV10 relaxation in VASP, 6 runs (100 to 103 atoms): 297 to 708 s each on 16 vCPUs (AMD EPYC, Intel Xeon).", "r²SCAN response to a field in VASP, 3 runs (100 to 103 atoms): 1,245 to 1,354 s each on 16 vCPUs (AMD EPYC).", "r²SCAN response to a field in VASP (again, by damped steps, as the Born charges had missed their sum rule) (100 atoms): 2,671 s on 16 vCPUs (AMD EPYC).", "r²SCAN+rVV10 force constants in VASP, 3 runs (100 to 103 atoms): 683 to 1,455 s each on 16 vCPUs (AMD EPYC).", "r²SCAN+rVV10 elastic constants in VASP, 5 runs (100 to 103 atoms): 443 to 1,211 s each on 16 vCPUs (AMD EPYC, Intel Xeon).", "HSE06 levels in VASP, 3 runs (100 to 103 atoms): 135 to 174 s each on 16 vCPUs (AMD EPYC, Intel Xeon).", "r²SCAN optical spectrum in VASP, 3 runs (100 to 103 atoms): 689 to 853 s each on 16 vCPUs (AMD EPYC).", "melt and quench on the learned potential PET-MAD-S 1.6 (103 atoms): 7,393 s on 4 vCPUs (AMD EPYC)."]}